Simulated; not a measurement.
{"formula": "Pd2PbBi", "space_group": "Cmc2_1", "property": "orbital make-up of the electronic states", "method": {"name": "r²SCAN, with Löwdin's projections of the states", "program": "our DFT code", "known_error": "In our tests on 61 crystals, our DFT code and VASP agreed within 0.05 eV on a centre and 1 point on a share nine times in ten, but another choice of orbitals often changes a share by 10 to 60% of itself, and typically moves a centre by 0.1 eV, or by 0.3 for an early metal's d and 0.7 for a metal's p."}, "notes": ["Our DFT code projects the states on free atoms' orbitals, made orthogonal by Löwdin's method, and our own script averages over energy, so counts and shares are approximate.", "A shell's centre is the mean energy of the middle 80% of its filled states, over all its element's atoms, and its marks are the means around their 10% and 90% points. Its count includes its share of the bonds, so a formally empty shell has one too.", "Energies are from the Fermi level, and states are counted down to −12 eV, or −17 for Pb 6s, Pb 6p, Bi 6s and Bi 6p. A shell may have gaps between its marks, so its centre is a mean and needn't be a level. Weight in a distant band can pull a mark far out, and the centre too.", "Densities of states are of both spins, and are converged to about 5%, except beside narrow peaks and in dips. Those at the Fermi level are averaged over about 0.1 eV, so beside a steep edge they take in its tail.", "The rest of the states lies in shells that aren't named, such as most elements' outer s, or in no orbital, as between the atoms. Most metals' empty p shells aren't projected on, so their neighbours' counts and shares take in part of that weight.", "These states are calculated without spin–orbit coupling, which would split Bi 6p and Pb 6p."], "caution": "The crystal's structure or ground state is in some doubt; see the notes after the results.", "values": {"filled_shells": {"Pd 4d": {"electrons_per_atom": 9.4, "centre_eV": -2.9, "lower_mark_eV": -4.4, "upper_mark_eV": -1.5}, "Pb 6s": {"electrons_per_atom": 1.7, "centre_eV": -8.33, "lower_mark_eV": -9.8, "upper_mark_eV": -1.9}, "Pb 6p": {"electrons_per_atom": 2.3, "centre_eV": -3.13, "lower_mark_eV": -6.7, "upper_mark_eV": -0.6}, "Bi 6s": {"electrons_per_atom": 1.8, "centre_eV": -10.9, "lower_mark_eV": -12.3, "upper_mark_eV": -3.8}, "Bi 6p": {"electrons_per_atom": 3.0, "centre_eV": -3.33, "lower_mark_eV": -6.0, "upper_mark_eV": -0.6}}, "states_at_the_fermi_level_per_eV_per_atom": 0.36, "mean_states_per_eV_per_atom_in_ranges_from_the_fermi_level": {"−1.5 to 0 eV": 0.54, "−0.3 to 0 eV": 0.4, "0 to 0.3 eV": 0.34, "0 to 1.5 eV": 0.38}, "shares_at_the_fermi_level_percent": {"Bi 6p": 30, "Pd 4d": 29, "Pb 6p": 25, "Pb 6s": 4, "Bi 6s": 4, "the rest": 8}, "states_at_the_fermi_level_per_eV_per_atom_of_its_element": {"Pd 4d": 0.21, "Pb 6s": 0.055, "Pb 6p": 0.37, "Bi 6s": 0.054, "Bi 6p": 0.44}}, "structure": {"cell": {"a": 8.734, "b": 7.281, "c": 10.649}, "sites": [["Pd", "4a", 0, 0.0839, 0], ["Pd", "4a", 0, 0.3285, 0.4958], ["Pd", "8b", 0.2457, 0.3769, 0.6693], ["Pb", "4a", 0, 0.1207, 0.731], ["Pb", "4a", 0, 0.3663, 0.2243], ["Bi", "8b", 0.2264, 0.3775, 0.9464]], "relaxed_in": "r²SCAN", "starting_structure": "a calculated one from the Materials Project"}, "ground_state": {"method": "r²SCAN", "program": "our DFT code", "energy_above_hull_meV_per_atom": 16, "magnetic_order": "none"}, "notes_on_the_results": {"notes": ["Within 1.5 eV of the Fermi level the density of states, per eV and atom and averaged over about 0.1 eV, is highest (0.92) at the lower end of that range. Within 1.5 eV of the Fermi level it is lowest (0.34) at +0.10 eV.", "The remaining notes are on the crystal's structure and ground state.", "The crystal lies 16 meV per atom above another structure of this formula, one built by analogy with a form of Pd₂SnBi, in space group Pmmn."]}, "run_times": {"this_property": ["Our DFT code, r²SCAN single point with density of states (16 atoms, 196 k-points, 1,008-point k-mesh for the density of states): 2.1 min on 16 vCPUs (Intel Xeon)."]}}